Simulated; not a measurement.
{"formula": "Pt3P2", "space_group": "C2/c", "property": "electric field gradients and quadrupole couplings", "method": {"name": "r²SCAN", "program": "dft", "known_error": "In our tests on 74 crystals, 83 quadrupole couplings of various elements lay typically 10% from the measured ones, and within 25% four times in five, though small ones can be far off."}, "notes": ["The gradients are for atoms at rest. Vzz is the tensor's principal value of largest size. A site's number counts its element's sites in the structure's order.", "Spin–orbit coupling is left out, which can move the gradients at and beside Pt. In our tests it moved some heavy elements' by next to nothing, and Bi's in Bi₂Se₃ by over half."], "caution": "Some of these results are doubtful; see the notes after them.", "values": {"sites": {"Pt1": {"Vzz_1e21_V_per_m2": null}, "Pt2": {"Vzz_1e21_V_per_m2": null}, "P": {"Vzz_1e21_V_per_m2": -2.8, "asymmetry": 0.6, "Vzz_axis": "at 53° to its shortest bond (to Pt)"}}}, "structure": {"cell": {"a": 11.488, "b": 5.901, "c": 5.203, "beta": 117.44}, "sites": [["Pt", "4e", 0, 0.0498, 0.25], ["Pt", "8f", 0.1245, 0.4038, 0.6639], ["P", "8f", 0.1537, 0.217, 0.1078]], "relaxed_in": "r²SCAN", "starting_structure": "a calculated one from the Alexandria database"}, "ground_state": {"method": "r²SCAN", "program": "dft", "energy_above_hull_meV_per_atom": 96, "magnetic_order": "none"}, "notes_on_the_results": {"notes": ["In 10²¹ V/m², Vzz comes out as −10.7 (asymmetry 0.03) at Pt1 and −15.0 (asymmetry 0.22) at Pt2. That isn't given as a value, since it's what is left of large parts that cancel, on which our codes have disagreed.", "By Löwdin's projections, P's p orbital along the axis of Vzz holds 1.22 electrons, and the two across it 1.13 each on average. These counts move charge from anions to cations, so they compare only between sites with like neighbours, and to about 0.03 electron. In our tests an imbalance of under 0.2 electron followed the gradient poorly."]}, "run_times": {"this_property": ["r²SCAN single point with electric field gradients, 2 runs (10 atoms): 38 s (1,152 k-points) and 57 s (2,560 k-points) on 16 vCPUs (Intel Xeon).", "r²SCAN single point (10 atoms, 600 k-points): 19 s on 16 vCPUs (Intel Xeon).", "Together these used 30 vCPU-minutes."]}}